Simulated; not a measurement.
{"reaction": "[Cu(C₆H₆NO₆)(H₂O)₂]⁻ + e⁻ ⇌ [Cu(C₆H₆NO₆)(H₂O)]²⁻ + H₂O", "what": "Reduction of Cu(II) with 1 × nitrilotriacetate, at a net charge of −1, to Cu(I), with no proton", "ligand": {"name": "nitrilotriacetate", "as_a_neutral_molecule": "C₆H₉NO₆", "SMILES_without_its_movable_protons,_and_with_its_donors_numbered": "[N:1](CC([O-:4])=[O:5])(CC([O-:6])=[O:7])CC([O-:2])=[O:3]"}, "about": "An equilibrium in water at 25 °C and infinite dilution, of the sort that decides what wet etches, cleans and polishes dissolve and keep in solution. A complex here has one central atom, and is given in its lowest form found, with whatever number of bound waters that has. Ions and ligands are crossed to fill series, so many of these species would really precipitate, polymerise or react further, or form too slowly to be seen, and none of that is considered.", "series": ["Reduction of M(II) with 1 × nitrilotriacetate, at a net charge of −1, to M(I), with no proton", "Reduction of Cu(II) with 1 × L, at a net charge of −1, to Cu(I), with no proton", "Reduction of Cu(II) with n × nitrilotriacetate, at a net charge of +2 − 3n, to Cu(I), with no proton", "Reduction of Cu(II) with 1 × nitrilotriacetate, at a net charge of q, to Cu(I), with no proton"], "method": {"solvent": "There are two models of the water, both inside a continuum. The fuller one gives each solute 12 explicit outer waters, beyond any that are bound to its centre. The other has no outer waters. The continuum has no hydrogen bonds, and hydrates small or highly charged ions too weakly, so without outer waters a reaction that neutralises charge is often too favourable by many powers of ten.", "structures": "The learned potential OrbMol-v2, with a cheap continuum and corrections from DFT, searched the number of bound waters, the donors, the protons' places, the shape and the conformation. The lowest forms were then relaxed in B3LYP-D4 by PySCF, in C-PCM water with SMD's radii, with def2-SVP on H to F, def2-TZVP on heavier atoms (less the main groups' f functions), and diffuse functions on N, chalcogens and halogens. They were ranked by their free energy in ωB97M-V, the main method, less 8 kJ/mol for each bound water, which is our estimate of its gain from outer waters. The lowest was given outer waters, as were any close second and any likely form with one or two more bound waters, which may last only among outer ones. The lowest of those was then taken, by that method and the potential's vibrations, or by DFT's own where those were in doubt. It's used in every method. The model with no outer waters uses the form from which that cluster was begun, which needn't be its own lowest. Except under its clusters, a species is described below as it is with no outer waters.", "outer_waters": "The learned potential searched about 250 arrangements of the outer waters on that form, and B3LYP-D4 relaxed the whole of the likeliest cluster in which the solute keeps its protons and ligands. Its vibrations are from one-sided differences of DFT's forces, less the potential's estimate of their anharmonic error. A solute X has the chemical potential of X(H₂O)₁₂, less that of (H₂O)₁₂ at a twelfth of the liquid's concentration. One minimum so stands for the liquid's many arrangements. Bound waters may come off as it relaxes, which leaves more than 12 outer ones, and those further ones are subtracted at water's own chemical potential. The solute's conformation isn't searched again among the waters, so it may keep an inner hydrogen bond that they would really open. A free ligand, or an ion with only water's ligands, usually has the mean of two or three independent searches. Any CCSD(T) value with outer waters is ωB97M-V's, plus what CCSD(T) changes in the reaction without them, in which each proton is for this counted as H₃O⁺ less H₂O. There is none if a species has another form among the waters.", "free_energies": "All methods share the terms for nuclear motion: a rigid rotor with B3LYP-D4's unscaled harmonic vibrations, from differences of its forces, with Grimme's free-rotor entropy for modes under about 100 cm⁻¹. Small imaginary wavenumbers, which waters' nearly free turns often give, count as real. The terms include the spin's multiplicity and the symmetry number, which for a complex and its clusters is that of its donors on the nearest ideal polyhedron, halved if it's chiral and its ligand isn't. A linear complex has the whole molecule's, if that is larger. Other forms, conformers and orbital degeneracy aren't counted. Solutes are at 1 mol/L, and water is the pure liquid.", "stand_ins": "So it searched again, with a closed-shell element standing in for the centre, for the forms and outer waters of [Cu(C₆H₆NO₆)(H₂O)₂]⁻. DFT relaxed both results with the real element, and the second was taken if it was clearly lower or a new form.", "energies": "Final energies are single points by PySCF, in the def2-TZVPD basis with density fitting, in SMD's continuum of water at 25 °C, with SMD18's radii for Br and I and at least 2 Å for each metal. Elements past Kr have def2's scalar-relativistic core potentials, and there is no other relativity, no spin–orbit coupling and no counterpoise correction. The second continuum is C-PCM, with 1.2 times the van der Waals radii (1.32 Å for H, and at least 2.4 Å for metals) and no surface tensions. The values in a vacuum are on the same structures. There most ions with two or more negative charges don't bind their last electrons, which only the basis holds in. Open shells are unrestricted. Several fillings of the centre's open shell were tried where its levels lie close.", "water": "With outer waters, a water molecule's chemical potential is the step from (H₂O)₁₂ to (H₂O)₁₃, by the means of about 16 searches of each. Without them, it's that of one molecule in the continuum, at 55.34 mol/L.", "protons": "With outer waters, the proton's chemical potential is calculated, as the step from (H₂O)₁₂ to H⁺(H₂O)₁₂. Without them it isn't calculated: its hydration free energy is −1112.5 kJ/mol, which Tissandier and colleagues derived from measurements (as given by Kelly, Cramer and Truhlar, J. Phys. Chem. B 111, 408).", "electrons": "The electron is at the standard hydrogen electrode, with H₂ gas at 1 bar calculated in the same method.", "properties": "Charges, spins and Wiberg's bond orders are of ωB97M-V's orbitals in SMD, in intrinsic atomic orbitals that are built on the free atoms' Hartree–Fock orbitals. The frontier levels are that calculation's too, where the lowest empty one is often a diffuse state, and the dipole is about the centre of mass.", "tests": "Of 464 species that were searched again with twice the starts, 13 came out over 14 kJ/mol lower with outer waters, which is 2.5 powers of ten in a constant, and 13 as much higher. The largest fall was 25 kJ/mol. Of 925 searches of outer waters on ions that had several, 1 ended over 25 kJ/mol above their middle one, or the lower of two. Such a stray is left out, but wouldn't be noticed in a complex with a ligand, which nearly always has only one. In 189 reactions with no outer waters, ωB97M-V/def2-QZVPPD was 2.9 kJ/mol from the main method on average (4.2% of their free energies' mean size). In 189 reactions with no outer waters, ωB97M-V by Psi4 was 0.9 kJ/mol from the main method on average (1.3% of their free energies' mean size).", "runs": "The runs below include those on rival forms, whose warnings needn't apply to the forms that are used."}, "results": [{"model": "with 12 outer waters", "equation": "[Cu(C₆H₆NO₆)(H₂O)₂]⁻ + e⁻ ⇌ [Cu(C₆H₆NO₆)(H₂O)]²⁻ + H₂O", "known_error": "Against 76 potentials that were measured, or follow from measured constants, ωB97M-V's values with 12 outer waters were 0.20 V off on average (34% of their mean size), with a mean error of +0.12. The other methods' average misses were: PBE0-D3(BJ) 0.19, r²SCAN-D4 0.31, CCSD(T) 0.08 (on 12). Between like-charged cases that differ only in the ion or the ligand, the 104 changes were off by 35% of their measured mean size, and 96% of the 83 of 0.2 V or more had the right sign. Within one oxidation state, the 46 changes were off by 14% of their measured mean size, and 100% of the 35 of 0.2 V or more had the right sign. The check of ωB97M-V, whose marks were 0.3 V, 50% and 85%, was passed. For the 4 with this case's charges, the mean error was +0.44. For the 12 with this ion, the mean error was −0.09, with a standard deviation of 0.09. Too few have this ligand to give an error for those.", "scatter": "Independent searches of one solute's outer waters scatter by about 6 kJ/mol, which here is a standard deviation of about 0.08 in the value.", "standard potential against the hydrogen electrode, in V": {"ωB97M-V": -0.34, "PBE0-D3(BJ)": -0.33, "r²SCAN-D4": -0.63}, "agreement": "The 3 methods agree in sign, and span 0.30, or 88% of ωB97M-V's value. They share the structures and the model of the water, whose errors aren't in that spread."}, {"model": "with no outer waters", "equation": "[Cu(C₆H₆NO₆)(H₂O)₂]⁻ + e⁻ ⇌ [Cu(C₆H₆NO₆)(H₂O)]²⁻ + H₂O", "known_error": "Against 76 potentials that were measured, or follow from measured constants, ωB97M-V's values with no outer waters were 0.47 V off on average (83% of their mean size), with a mean error of +0.43. The other methods' average misses were: PBE0-D3(BJ) 0.36, r²SCAN-D4 0.27, LC-ωPBE-D3(BJ) 0.44, CCSD(T) 0.29 (on 12). Between like-charged cases that differ only in the ion or the ligand, the 104 changes were off by 29% of their measured mean size, and 99% of the 83 of 0.2 V or more had the right sign. Within one oxidation state, the 46 changes were off by 18% of their measured mean size, and 100% of the 35 of 0.2 V or more had the right sign. The check of ωB97M-V, whose marks were 0.3 V, 50% and 85%, was missed. For the 4 with this case's charges, the mean error was +0.18. For the 12 with this ion, the mean error was +0.38, with a standard deviation of 0.18. Too few have this ligand to give an error for those.", "standard potential against the hydrogen electrode, in V": {"ωB97M-V": -0.31, "PBE0-D3(BJ)": -0.51, "r²SCAN-D4": -0.72, "LC-ωPBE-D3(BJ)": -0.34}, "agreement": "The 4 methods agree in sign, and span 0.41, or 132% of ωB97M-V's value. They share the structures and the model of the water, whose errors aren't in that spread.", "in_another_continuum": {"ωB97M-V in C-PCM": -0.36}}], "free_energy's_parts_kJ_per_mol, with H₂ as the reductant": {"ωB97M-V energy in a vacuum": 1600.5, "ωB97M-V SMD solvation": -416.0, "the protons' cited hydration": -1112.5, "B3LYP-D4 nuclear motion, with spin and symmetry": -42.2, "total with no outer waters": 29.7, "ωB97M-V change to the model with outer waters": 3.5, "total with 12 outer waters": 33.2}, "species": [{"species": "[Cu(C₆H₆NO₆)(H₂O)₂]⁻", "spin": "doublet", "spins_tried": ["doublet"], "ωB97M-V_⟨S²⟩": 0.752, "coordination_number": 6, "shape": "octahedral", "opposite_each_other": ["H₂O and amine N of C₆H₆NO₆", "H₂O and carboxyl O of C₆H₆NO₆", "carboxyl O of C₆H₆NO₆ and carboxyl O of C₆H₆NO₆"], "bonds_to_the_centre": [{"donor": "carboxyl O of C₆H₆NO₆", "B3LYP-D4_lengths_Å": [1.982, 1.985, 2.265], "ωB97M-V_bond_orders": [0.21, 0.2, 0.08]}, {"donor": "amine N of C₆H₆NO₆", "B3LYP-D4_lengths_Å": [2.046], "ωB97M-V_bond_orders": [0.22]}, {"donor": "H₂O", "B3LYP-D4_lengths_Å": [2.053, 2.566], "ωB97M-V_bond_orders": [0.15, 0.05]}], "ωB97M-V_charges_e": {"Cu": 1.38, "C₆H₆NO₆": -2.5, "H₂O, on average": 0.06}, "ωB97M-V_spin_on_the_centre": 0.73, "most_positive_proton": {"on": "O", "ωB97M-V_charge_e": 0.438, "B3LYP-D4_bond_length_Å": 0.972}, "ωB97M-V_levels_eV": {"highest filled": -9.424, "lowest empty": -0.147}, "ωB97M-V_dipole_D": 12.2, "ωB97M-V_SMD_solvation_energy_kJ_per_mol": -366.2, "B3LYP-D4_zero_point_energy_kJ_per_mol": 469.5, "symmetry_number": 1, "searched": {"relaxations by the learned potential": 616, "constitutions ranked by DFT": 64, "forms that DFT began to relax": 18}, "other_forms": [{"form": "[Cu(C₆H₆NO₆)(H₂O)]⁻", "spin": "doublet", "shape": "trigonal bipyramidal", "donors": {"amine N of C₆H₆NO₆": 1, "carboxyl O of C₆H₆NO₆": 3, "H₂O": 1}, "free_energy_above_it_with_no_outer_waters_kJ_per_mol": {"ωB97M-V": -6.6, "PBE0-D3(BJ)": -9.3, "r²SCAN-D4": -8.3, "LC-ωPBE-D3(BJ)": -11.5}}, {"form": "[Cu(C₆H₆NO₆)(H₂O)₂]⁻", "spin": "doublet", "shape": "square pyramidal", "donors": {"amine N of C₆H₆NO₆": 1, "carboxyl O of C₆H₆NO₆": 2, "H₂O": 2}, "free_energy_above_it_with_no_outer_waters_kJ_per_mol": {"ωB97M-V": 16.9, "PBE0-D3(BJ)": 12.5, "r²SCAN-D4": 10.3, "LC-ωPBE-D3(BJ)": 15.0}}], "B3LYP-D4_harmonic_wavenumbers_cm⁻¹": "20i 42 45 57 62 73 78 97 103 112 120 144 161 189 201 220 230 265 276 289 331 354 359 387 404 476 492 524 559 579 603 627 637 730 737 748 914 919 946 955 978 990 1016 1124 1136 1237 1280 1318 1324 1343 1359 1379 1394 1411 1422 1436 1461 1578 1579 1602 1631 1642 3067 3071 3076 3126 3133 3137 3743 3772 3817 3852", "B3LYP-D4_atoms_Å": "Cu 0.000 0.000 0.000; N -0.545 -1.909 0.496; C -1.690 -2.186 -0.398; C -1.502 -1.503 -1.758; O -0.715 -0.485 -1.784; O -2.132 -1.919 -2.741; C 0.600 -2.808 0.206; C 1.993 -2.150 0.197; O 2.065 -0.925 -0.109; O 2.967 -2.904 0.426; C -0.875 -1.848 1.937; C -0.152 -0.711 2.667; O 0.270 0.266 1.948; O -0.056 -0.757 3.903; H -1.851 -3.266 -0.530; H -2.602 -1.759 0.043; H 0.594 -3.657 0.905; H 0.473 -3.217 -0.807; H -0.667 -2.806 2.435; H -1.949 -1.640 2.049; O -2.343 0.938 0.463; O 0.559 1.904 -0.529; H -2.709 1.287 -0.364; H 1.404 2.172 -0.130; H -2.216 1.722 1.018; H 0.684 2.006 -1.487", "forms_compared_with_outer_waters": {"about": "Each is from its own search, and as DFT left it. Their free energies are by ωB97M-V and the learned potential's vibrations, and are unsure by about 10 kJ/mol. ", "forms": [{"form": "[Cu(C₆H₆NO₆)(H₂O)₂]⁻", "spin": "doublet", "shape": "octahedral", "donors": {"amine N of C₆H₆NO₆": 1, "carboxyl O of C₆H₆NO₆": 3, "H₂O": 2}, "free_energy_kJ_per_mol": 0}, {"form": "[Cu(C₆H₆NO₆)(H₂O)]⁻", "spin": "doublet", "shape": "trigonal bipyramidal", "donors": {"amine N of C₆H₆NO₆": 1, "carboxyl O of C₆H₆NO₆": 3, "H₂O": 1}, "free_energy_kJ_per_mol": 14}]}, "its_clusters_with_outer_waters": [{"hydrogen_bonds_given_to_the_outer_waters": 4, "hydrogen_bonds_taken_from_them": 9, "ωB97M-V_charge_on_them_e": -0.25, "B3LYP-D4_bonds_to_the_centre_Å": {"carboxyl O of C₆H₆NO₆": [1.995, 2.004, 2.49], "amine N of C₆H₆NO₆": [2.05], "H₂O": [1.994, 2.413]}, "ωB97M-V_chemical_potential_less_that_with_no_outer_waters_kJ_per_mol": -30.9}], "the_first_cluster's_B3LYP-D4_atoms_Å": "Cu 0.000 0.000 0.000; N -0.412 -1.969 0.393; C -1.538 -2.301 -0.504; C -1.449 -1.512 -1.811; O -0.692 -0.477 -1.809; O -2.138 -1.867 -2.783; C 0.790 -2.788 0.080; C 2.097 -2.044 0.391; O 2.279 -0.969 -0.259; O 2.889 -2.521 1.236; C -0.736 -2.008 1.835; C 0.097 -0.989 2.607; O 0.494 0.031 1.942; O 0.327 -1.165 3.817; H -1.594 -3.380 -0.710; H -2.480 -1.999 -0.024; H 0.738 -3.741 0.625; H 0.797 -2.996 -0.998; H -0.601 -3.015 2.253; H -1.786 -1.715 1.974; O -2.190 0.824 0.590; O 0.485 1.882 -0.446; H -2.455 1.275 -0.245; H 1.352 2.248 -0.128; H -1.966 1.558 1.206; H 0.412 2.032 -1.425; O -3.396 0.355 -3.829; H -2.959 0.664 -4.636; H -2.899 -0.457 -3.566; O 4.289 0.699 0.503; H 3.599 0.079 0.155; H 4.441 0.345 1.410; O 2.497 1.375 -4.084; H 3.164 1.898 -3.613; H 2.547 0.471 -3.679; O -0.015 1.897 -3.094; H 0.872 1.773 -3.512; H -0.340 0.987 -2.925; O 1.961 -3.599 3.650; H 1.358 -2.879 3.912; H 2.279 -3.311 2.767; O 1.207 2.439 2.920; H 0.967 1.530 2.615; H 1.792 2.762 2.201; O 2.474 0.425 4.614; H 2.241 1.275 4.192; H 1.694 -0.142 4.412; O -1.492 2.930 2.329; H -1.600 3.766 1.851; H -0.529 2.878 2.533; O -2.809 2.148 -1.794; H -1.935 2.478 -2.058; H -3.042 1.512 -2.513; O 2.746 2.861 0.625; H 3.405 2.109 0.589; H 3.180 3.632 0.230; O 4.335 -0.739 2.882; H 3.680 -0.337 3.501; H 3.825 -1.389 2.350; O 2.412 -1.117 -2.992; H 2.313 -1.068 -2.011; H 3.217 -1.637 -3.134"}, {"species": "[Cu(C₆H₆NO₆)(H₂O)]²⁻", "spin": "singlet", "coordination_number": 4, "shape": "irregular, and nearest to tetrahedral", "bonds_to_the_centre": [{"donor": "carboxyl O of C₆H₆NO₆", "B3LYP-D4_lengths_Å": [2.043, 2.207], "ωB97M-V_bond_orders": [0.16, 0.1]}, {"donor": "amine N of C₆H₆NO₆", "B3LYP-D4_lengths_Å": [2.247], "ωB97M-V_bond_orders": [0.06]}, {"donor": "H₂O", "B3LYP-D4_lengths_Å": [2.069], "ωB97M-V_bond_orders": [0.14]}], "ωB97M-V_charges_e": {"Cu": 0.72, "C₆H₆NO₆": -2.7, "H₂O": -0.02}, "most_positive_proton": {"on": "O", "ωB97M-V_charge_e": 0.418, "B3LYP-D4_bond_length_Å": 0.969}, "ωB97M-V_levels_eV": {"highest filled": -7.629, "lowest empty": 0.815}, "ωB97M-V_dipole_D": 3.56, "ωB97M-V_SMD_solvation_energy_kJ_per_mol": -751.5, "B3LYP-D4_zero_point_energy_kJ_per_mol": 405.1, "symmetry_number": 1, "searched": {"relaxations by the learned potential": 308, "constitutions ranked by DFT": 31, "forms that DFT began to relax": 9}, "other_forms": [{"form": "[Cu(C₆H₆NO₆)]²⁻", "spin": "singlet", "shape": "tetrahedral", "donors": {"amine N of C₆H₆NO₆": 1, "carboxyl O of C₆H₆NO₆": 3}, "free_energy_above_it_with_no_outer_waters_kJ_per_mol": {"ωB97M-V": 0.4, "PBE0-D3(BJ)": 2.1, "r²SCAN-D4": 5.9, "LC-ωPBE-D3(BJ)": -1.9}}], "B3LYP-D4_harmonic_wavenumbers_cm⁻¹": "32 45 47 62 76 84 95 130 150 171 206 227 242 261 311 329 360 372 421 463 522 538 544 582 631 639 718 729 745 890 912 921 926 964 997 1005 1026 1143 1166 1270 1282 1293 1353 1356 1363 1409 1411 1418 1440 1447 1456 1567 1579 1582 1594 2990 3011 3022 3076 3090 3107 3114 3812", "B3LYP-D4_atoms_Å": "Cu 0.000 0.000 0.000; N 1.556 1.451 0.725; C 0.760 2.682 0.653; C -0.209 2.750 -0.540; O -0.717 1.657 -0.955; O -0.496 3.878 -0.998; C 1.861 1.088 2.109; C 0.677 0.455 2.862; O 0.745 0.453 4.117; O -0.266 -0.059 2.190; C 2.749 1.572 -0.115; C 3.597 0.310 -0.356; O 3.144 -0.841 -0.086; O 4.733 0.525 -0.850; H 1.398 3.584 0.657; H 0.117 2.744 1.546; H 2.235 1.950 2.692; H 2.657 0.329 2.113; H 2.432 1.912 -1.115; H 3.430 2.353 0.276; O 0.764 -1.880 -0.403; H 1.710 -1.558 -0.322; H 0.659 -2.162 -1.324", "its_clusters_with_outer_waters": [{"its_form_in_this_cluster": {"form": "[Cu(C₆H₆NO₆)(H₂O)]²⁻", "spin": "singlet", "shape": "trigonal bipyramidal", "donors": {"amine N of C₆H₆NO₆": 1, "carboxyl O of C₆H₆NO₆": 3, "H₂O": 1}}, "hydrogen_bonds_given_to_the_outer_waters": 2, "hydrogen_bonds_taken_from_them": 12, "ωB97M-V_charge_on_them_e": -0.64, "B3LYP-D4_bonds_to_the_centre_Å": {"carboxyl O of C₆H₆NO₆": [2.22, 2.262, 2.31], "amine N of C₆H₆NO₆": [2.236], "H₂O": [2.114]}, "ωB97M-V_chemical_potential_less_that_with_no_outer_waters_kJ_per_mol": -43.5}], "the_first_cluster's_B3LYP-D4_atoms_Å": "Cu 0.000 0.000 0.000; N 1.173 1.586 1.051; C 0.233 2.658 1.381; C -0.882 2.834 0.347; O -1.218 1.825 -0.340; O -1.452 3.955 0.276; C 1.726 0.947 2.246; C 0.736 -0.014 2.913; O 0.766 -0.126 4.168; O -0.041 -0.669 2.160; C 2.210 2.029 0.120; C 2.799 0.913 -0.751; O 2.117 -0.144 -0.912; O 3.910 1.129 -1.296; H 0.740 3.624 1.549; H -0.288 2.407 2.319; H 2.083 1.686 2.985; H 2.592 0.332 1.955; H 1.768 2.748 -0.588; H 3.032 2.558 0.636; O -0.879 -1.557 -1.129; H -0.308 -1.635 -1.930; H -1.787 -1.288 -1.428; O -3.763 4.127 -1.220; H -4.487 3.882 -0.625; H -2.945 4.052 -0.665; O -0.697 6.139 1.740; H -1.383 6.794 1.545; H -0.958 5.339 1.219; O -1.691 -0.292 5.434; H -0.796 -0.299 5.016; H -1.682 -1.041 6.050; O -0.087 -3.214 0.983; H -0.069 -2.464 1.612; H -0.467 -2.798 0.179; O -3.526 0.529 0.812; H -3.243 -0.013 1.587; H -2.716 0.994 0.521; O -2.683 1.882 -2.621; H -3.282 2.614 -2.369; H -2.070 1.868 -1.844; O 1.105 -1.507 -3.032; H 1.630 -1.018 -2.353; H 1.565 -2.353 -3.144; O -2.629 -1.084 2.871; H -1.682 -1.032 2.593; H -2.574 -0.794 3.806; O 2.615 -2.653 0.240; H 1.708 -2.917 0.502; H 2.495 -1.764 -0.155; O 2.188 1.514 5.830; H 1.909 1.231 6.714; H 1.689 0.926 5.211; O -3.395 -0.674 -1.703; H -3.568 -0.388 -0.775; H -3.242 0.184 -2.163; O 5.240 3.496 -1.033; H 5.946 3.442 -1.694; H 4.749 2.639 -1.119"}], "run_times": ["a search by a learned potential (OrbMol-v2, with a cheap continuum), with single points and forces by B3LYP-D4 in C-PCM water in PySCF, 2 runs (29 to 35 atoms): 1,170 to 1,706 s each on 16 vCPUs (AMD EPYC).", "relaxation of the likeliest forms by B3LYP-D4 in C-PCM water, in PySCF, 3 runs (29 to 32 atoms): 787 to 3,152 s each on 16 vCPUs (AMD EPYC).", "a search by a learned potential (OrbMol-v2, with a cheap continuum and a closed-shell stand-in for the centre), with single points and forces by B3LYP-D4 in C-PCM water in PySCF (35 atoms): 2,554 s on 16 vCPUs (AMD EPYC).", "a search by a learned potential (OrbMol-v2, with a cheap continuum), with single points by B3LYP-D4 in C-PCM water in PySCF (3 atoms): 18 s on 8 vCPUs (AMD EPYC).", "relaxation of the likeliest forms by B3LYP-D4 in C-PCM water, in PySCF (3 atoms): 17 s on 4 vCPUs (AMD EPYC).", "vibrations by B3LYP-D4 in C-PCM water, in PySCF, 2 runs (2 to 3 atoms): 5 to 7 s each on 4 vCPUs (AMD EPYC).", "def2-TZVPD single points in PySCF, in four functionals in SMD water, and in ωB97M-V also in C-PCM and a vacuum, 3 runs (2 to 20 atoms): 5 to 1,577 s each on 4 vCPUs (AMD EPYC).", "def2-TZVPD single points in PySCF, in four functionals in SMD water, and in ωB97M-V also in C-PCM and a vacuum, 8 runs (23 to 29 atoms): 760 to 2,008 s each on 8 vCPUs (AMD EPYC).", "vibrations by B3LYP-D4 in C-PCM water, in PySCF, 3 runs (20 to 23 atoms): 774 to 1,241 s each on 16 vCPUs (AMD EPYC, Intel Xeon).", "vibrations by B3LYP-D4 in C-PCM water, in PySCF, 2 runs (26 atoms): 948 to 982 s each on 32 vCPUs (AMD EPYC).", "a search of outer waters by a learned potential (OrbMol-v2, with a cheap continuum), 3 runs (59 to 62 atoms): 1,180 to 1,662 s each on 32 vCPUs (AMD EPYC).", "relaxation with outer waters by B3LYP-D4 in C-PCM water, in PySCF, 5 runs (59 to 62 atoms): 790 to 2,452 s each on 32 vCPUs (AMD EPYC).", "a search of outer waters by a learned potential (OrbMol-v2, with a cheap continuum), with a closed-shell stand-in for the centre, 2 runs (59 to 62 atoms): 1,010 to 2,345 s each on 32 vCPUs (AMD EPYC, Intel Xeon).", "def2-TZVPD single points in PySCF, in three functionals in SMD water, 3 runs (59 to 62 atoms): 1,602 to 2,296 s each on 32 vCPUs (AMD EPYC, Intel Xeon).", "vibrations with outer waters by B3LYP-D4 in C-PCM water, in PySCF, 9 runs (59 to 62 atoms): 2,661 to 6,640 s each on 32 vCPUs (AMD EPYC, Intel Xeon).", "relaxation by B3LYP-D4 in C-PCM water, in PySCF (2 atoms): 17 s on 4 vCPUs (AMD EPYC)."]}